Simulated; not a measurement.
{"formula": "Rb2TeBr6", "space_group": "Fm-3m", "property": "formation and cohesive energy", "units": {"formation energy": "eV per atom", "cohesive energy": "eV per atom"}, "notes": ["These energies are for 0 K, without zero-point motion, and without spin–orbit coupling unless their method names it.", "The starting structure is a calculated one from the Materials Project, with 9 atoms in the primitive cell.", "A method without structure_from relaxed the crystal itself. Its time sums all of its runs on this crystal, with any search of magnetic orders. A method with structure_from starts from that ground state, whose runs its time leaves out, and so does one with relaxed_again_from, which then relaxes the crystal by its own method. Runs on elements and free atoms, which many crystals share, are mostly left out too. Machines differ, so like runs' times can differ severalfold. K-points are counted before symmetry."], "calculated": {"the local density approximation": [{"method": "LDA", "program": "our DFT code", "notes": ["Its PAW files were made for PBE, and in tests two programs' LDA formation energies typically differed by 0.01 eV per atom, and by 0.02 in oxides."], "values": {"formation energy": -1.047}, "vCPU_hours": 0.047, "longest_run": "Our DFT code, LDA single point (9 atoms, 3×3×3 k-mesh, spin-polarised): 7 s on 4 vCPUs (Intel Xeon)"}], "GGAs": [{"method": "AM05", "program": "VASP 6.6.1", "values": {"formation energy": -1.037}}, {"method": "BLYP", "program": "our DFT code", "values": {"formation energy": -1.063}, "vCPU_hours": 0.071, "longest_run": "Our DFT code, BLYP single point with band energies (9 atoms, 3×3×3 k-mesh, bands at 21 k-points): 17 s on 4 vCPUs (Intel Xeon)"}, {"method": "PBE", "program": "VASP 6.6.1", "values": {"formation energy": -1.059}}, {"method": "PBE", "program": "our DFT code", "values": {"formation energy": -1.06}, "vCPU_hours": 0.049, "longest_run": "Our DFT code, PBE relaxation (9 atoms, 3×3×3 k-mesh, 6 steps): 8 s on 4 vCPUs (Intel Xeon)"}, {"method": "PBEsol", "program": "our DFT code", "values": {"formation energy": -1.049}, "vCPU_hours": 0.052, "longest_run": "Our DFT code, PBEsol single point with band energies (9 atoms, 3×3×3 k-mesh, bands at 22 k-points): 9 s on 4 vCPUs (Intel Xeon)"}, {"method": "PBEsol", "program": "VASP 6.6.1", "values": {"formation energy": -1.049}}, {"method": "revPBE", "program": "our DFT code", "values": {"formation energy": -1.051}, "vCPU_hours": 0.082, "longest_run": "Our DFT code, revPBE relaxation (9 atoms, 5×5×5 k-mesh, 2 steps): 17 s on 4 vCPUs (Intel Xeon)"}, {"method": "RPBE", "program": "our DFT code", "values": {"formation energy": -1.05}, "vCPU_hours": 0.091, "longest_run": "Our DFT code, RPBE single point with band energies (9 atoms, 3×3×3 k-mesh, bands at 22 k-points): 19 s on 4 vCPUs (Intel Xeon)"}], "GGAs with dispersion forces": [{"method": "BEEF-vdW", "program": "VASP 6.6.1", "values": {"formation energy": -1.102}}, {"method": "optB86b-vdW", "program": "VASP 6.6.1", "values": {"formation energy": -1.089}}, {"method": "optB88-vdW", "program": "VASP 6.6.1", "values": {"formation energy": -1.104}}, {"method": "PBE+D3", "program": "our DFT code", "values": {"formation energy": -1.081}, "vCPU_hours": 0.047, "longest_run": "Our DFT code, PBE+D3 relaxation (9 atoms, 3×3×3 k-mesh, 5 steps): 8 s on 4 vCPUs (Intel Xeon)"}, {"method": "rev-vdW-DF2", "program": "VASP 6.6.1", "values": {"formation energy": -1.077}}, {"method": "revPBE+D3", "program": "our DFT code", "values": {"formation energy": -1.098}, "vCPU_hours": 0.054, "longest_run": "Our DFT code, revPBE+D3 relaxation (9 atoms, 3×3×3 k-mesh, 6 steps): 9 s on 4 vCPUs (Intel Xeon)"}, {"method": "rVV10", "program": "VASP 6.6.1", "values": {"formation energy": -1.057}}, {"method": "vdW-DF-cx", "program": "VASP 6.6.1", "values": {"formation energy": -1.083}}, {"method": "vdW-DF2", "program": "VASP 6.6.1", "values": {"formation energy": -1.094}}, {"method": "vdW-DF3-opt2", "program": "VASP 6.6.1", "values": {"formation energy": -1.072}}], "meta-GGAs": [{"method": "LAK", "program": "VASP 6.6.1", "values": {"formation energy": -1.157}}, {"method": "MS2", "program": "VASP 6.6.1", "values": {"formation energy": -1.097}}, {"method": "revTPSS", "program": "VASP 6.6.1", "notes": ["In our tests this functional took one or more elements, which it isn't run on, to energies that seem too low by over 0.1 eV per atom. A compound could do the same."], "values": {"formation energy": -1.1}}, {"method": "r²SCAN", "program": "our DFT code", "values": {"formation energy": -1.188, "cohesive energy": 2.49}, "vCPU_hours": 0.047, "longest_run": "Our DFT code, r²SCAN relaxation (9 atoms, 3×3×3 k-mesh, 5 steps): 7 s on 4 vCPUs (AMD EPYC)"}, {"method": "r²SCAN", "program": "VASP 6.6.1", "values": {"formation energy": -1.192, "cohesive energy": 2.49}}, {"method": "r²SCAN", "program": "ABINIT 10.8.3", "values": {"formation energy": -1.183}}, {"method": "r²SCAN+D3", "program": "our DFT code", "values": {"formation energy": -1.195}, "vCPU_hours": 0.064, "longest_run": "Our DFT code, r²SCAN+D3 single point with band energies (9 atoms, 3×3×3 k-mesh, bands at 13 k-points): 14 s on 4 vCPUs (Intel Xeon)"}, {"method": "r²SCAN+D4", "program": "our DFT code", "values": {"formation energy": -1.177}, "vCPU_hours": 0.051, "longest_run": "Our DFT code, r²SCAN+D4 relaxation (9 atoms, 3×3×3 k-mesh, 6 steps): 9 s on 4 vCPUs (Intel Xeon)"}, {"method": "r²SCAN+rVV10", "program": "our DFT code", "values": {"formation energy": -1.187, "cohesive energy": 2.64}, "vCPU_hours": 0.049, "longest_run": "Our DFT code, r²SCAN+rVV10 relaxation (9 atoms, 3×3×3 k-mesh, 6 steps): 8 s on 4 vCPUs (AMD EPYC)"}, {"method": "r²SCAN+rVV10, corrected for spin–orbit coupling", "program": "our DFT code", "structure_from": "r²SCAN+rVV10", "spin_orbit_shift_from": {"formation energy": "r²SCAN+rVV10+SOC in our DFT code"}, "values": {"formation energy": -1.179}, "vCPU_hours": 0.022, "longest_run": "Our DFT code, r²SCAN+rVV10+SOC single point with band energies (9 atoms, 3×3×3 k-mesh, bands at 9 k-points): 5 s on 16 vCPUs (Intel Xeon)"}, {"method": "r²SCAN, corrected for spin–orbit coupling", "program": "our DFT code", "structure_from": "r²SCAN", "spin_orbit_shift_from": {"formation energy": "r²SCAN+SOC in our DFT code"}, "values": {"formation energy": -1.18}, "vCPU_hours": 0.0089, "longest_run": "Our DFT code, r²SCAN+SOC single point with band energies (9 atoms, 3×3×3 k-mesh, bands at 9 k-points): 8 s on 4 vCPUs (AMD EPYC)"}], "hybrid functionals": [{"method": "B3LYP", "program": "our DFT code", "values": {"formation energy": -1.118}, "vCPU_hours": 0.23, "longest_run": "Our DFT code, B3LYP single point with band energies (9 atoms, 3×3×3 k-mesh, bands at 2 k-points): 21 s on 16 vCPUs (AMD EPYC)"}, {"method": "HSE06", "program": "our DFT code", "values": {"formation energy": -1.115}, "vCPU_hours": 0.22, "longest_run": "Our DFT code, HSE06 relaxation (9 atoms, 16 k-points, 5 steps): 15 s on 16 vCPUs (Intel Xeon)"}, {"method": "HSE06", "program": "VASP 6.6.1", "values": {"formation energy": -1.126}}, {"method": "HSE06+D3", "program": "our DFT code", "values": {"formation energy": -1.156}, "vCPU_hours": 0.26, "longest_run": "Our DFT code, HSE06 single point with band energies (9 atoms, 3×3×3 k-mesh, bands at 2 k-points): 33 s on 16 vCPUs (AMD EPYC)"}, {"method": "HSEsol", "program": "our DFT code", "values": {"formation energy": -1.121}, "vCPU_hours": 0.25, "longest_run": "Our DFT code, HSEsol relaxation (9 atoms, 16 k-points, 4 steps): 29 s on 16 vCPUs (AMD EPYC)"}, {"method": "PBE0", "program": "our DFT code", "values": {"formation energy": -1.12}, "vCPU_hours": 0.36, "longest_run": "Our DFT code, PBE0 relaxation (9 atoms, 16 k-points, 5 steps): 42 s on 16 vCPUs (AMD EPYC)"}, {"method": "r²SCAN0", "program": "our DFT code", "values": {"formation energy": -1.195}, "vCPU_hours": 0.21, "longest_run": "Our DFT code, r²SCAN0 single point with band energies (9 atoms, 3×3×3 k-mesh, bands at 2 k-points): 21 s on 16 vCPUs (Intel Xeon)"}, {"method": "r²SCANh", "program": "our DFT code", "values": {"formation energy": -1.195}, "vCPU_hours": 0.21, "longest_run": "Our DFT code, r²SCANh relaxation (9 atoms, 16 k-points, 4 steps): 16 s on 16 vCPUs (AMD EPYC)"}, {"method": "HSE06, corrected for spin–orbit coupling", "program": "our DFT code", "structure_from": "HSE06", "spin_orbit_shift_from": {"formation energy": "r²SCAN+SOC in our DFT code"}, "values": {"formation energy": -1.108}, "vCPU_hours": 0.31, "longest_run": "Our DFT code, HSE06+SOC single point with band energies (9 atoms, 16 k-points, bands at 2 k-points): 68 s on 16 vCPUs (Intel Xeon)"}]}, "without_a_value": [{"methods": ["SCAN in VASP"], "why": "Our set-up doesn't run it."}, {"methods": ["r²SCAN-L in VASP"], "why": "Our set-up doesn't run it."}, {"methods": ["OFR2 in VASP"], "why": "Our set-up doesn't run it."}]}